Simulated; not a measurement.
{"formula": "Ag4CuTe3Se8", "space_group": "C2/m", "property": "plasma frequency and Fermi velocity", "method": {"name": "r²SCAN", "program": "The DFT code and BoltzTraP2 26.3.1", "known_error": "In our tests on 28 metals, its plasma frequencies missed the measured ones by 13% in the median and were mostly too high, most of all in the magnets Fe and FeSn, at 1.7 and 2.6 times the measured."}, "notes": ["BoltzTraP2 interpolated the bands from 1161 irreducible k-points. The sums over the Fermi surface are at 300 K, without spin–orbit coupling. The plasma frequency is Drude's, unscreened. All electrons are taken to have one mean free path λ, which isn't calculated. Correlations that make electrons heavier are left out."], "values": {"plasma_frequency_eV": 2.81, "rms_fermi_velocity_1e5_m_per_s": 3.72, "resistivity_times_mean_free_path_1e-16_ohm_m2": 26.2, "lowest_plasma_frequency_eV": 2.38, "highest_plasma_frequency_eV": 3.25, "resistivity_times_mean_free_path_along_best_axis_1e-16_ohm_m2": 22.0, "resistivity_times_mean_free_path_along_worst_axis_1e-16_ohm_m2": 33.2}, "structure": {"cell": {"a": 13.77, "b": 8.17, "c": 7.911, "beta": 123.22}, "sites": [["Ag", "2a", 0, 0, 0], ["Ag", "2b", 0, 0.5, 0], ["Ag", "4f", 0.25, 0.25, 0.5], ["Cu", "2c", 0, 0, 0.5], ["Te", "2d", 0, 0.5, 0.5], ["Te", "4e", 0.25, 0.25, 0], ["Se", "4i", 0.2587, 0, 0.2997], ["Se", "4i", 0.279, 0, 0.78], ["Se", "8j", 0.0075, 0.2045, 0.734]], "relaxed_in": "r²SCAN", "starting_structure": "a calculated one from the Alexandria database"}, "ground_state": {"method": "r²SCAN", "program": "dft", "energy_above_hull_meV_per_atom": 76, "magnetic_order": "none"}, "notes_on_the_results": {"notes": ["The plasma frequency is 3.25 eV along b, 2.74 at 11° from c and 2.38 at 11° from the normal to the bc plane, with a root mean square of 2.81. On their own k-mesh, these sums have 0.51 states per eV and atom at the Fermi level.", "The resistivity times λ is 22.0 × 10⁻¹⁶ Ω m² along b, 25.8 at 15° from c and 33.2 at 15° from the normal to the bc plane, with a harmonic mean of 26.2."]}, "run_times": {"this_property": ["r²SCAN single point with band energies, 8 runs (16 atoms, 5×5×5 k-mesh): from 28 s (bands at 57 k-points) to 85 s (bands at 418 k-points) on 16 vCPUs, summing to 7.6 min.", "BoltzTraP2, band interpolation and Boltzmann transport, 4 runs (16 atoms, 5 bands): from 3 s (57 irreducible k-points) to 6 s (1,161 irreducible k-points) on 4 vCPUs (Intel Xeon), summing to 16 s.", "Together these used 2.0 vCPU-hours."]}}